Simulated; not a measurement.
{"material": "amorphous Ge₄₆In₁₆Se₃₈", "nominal_atomic_percent": {"Ge": 46.0, "In": 16.0, "Se": 38.0}, "how_its_cells_were_made": "A learned potential (a NEP) cooled 6 melts of about 100 atoms (starting temperature 1200 K) at 0.7 K/ps, under 0.3 GPa, and another, PET-MAD, annealed them. VASP, in r²SCAN+rVV10 without spin, then relaxed each glass's atoms and volume at 0 K. The melts were cooled under a load, which was chosen to bring six trial glasses near their measured densities. So fast a quench leaves more disorder than a real glass has, and the composition may really crystallise or unmix.", "cell": "Number 5 of 6. One cell's values scatter about the glass's.", "atoms_in_the_cell": {"Ge": 46, "In": 16, "Se": 38}, "structure": {"method": "A learned potential's quench, last relaxed in r²SCAN+rVV10 by our DFT code.", "cubic_cell_side_angstrom": 13.698, "positions_angstrom": {"Ge": [[11.42, 5.1, 4.91], [4.7, 10.07, 5.75], [10.42, 1.4, 4.67], [8.23, 2.65, 10.82], [13.06, 3.96, 6.49], [5.27, 1.35, 0.63], [9.4, 3.66, 4.76], [2.51, 2.77, 9.63], [6.49, 1.55, 9.45], [5.73, 5.28, 2.89], [10.12, 5.83, 1.68], [7.66, 10.19, 12.76], [0.32, 11.62, 2.1], [0.92, 1.47, 3.5], [10.43, 8.12, 10.16], [13.65, 11.58, 6.06], [7.62, 10.47, 1.58], [12.13, 10.21, 2.94], [6.94, 1.94, 6.94], [4.06, 12.97, 11.41], [5.13, 6.86, 13.17], [6.35, 12.13, 11.76], [12.88, 1.75, 5.28], [4.95, 3.22, 12.78], [10.29, 7.76, 0.19], [8.72, 8.01, 11.95], [0.26, 6.0, 9.32], [10.01, 9.84, 1.5], [2.37, 12.76, 13.18], [12.71, 7.45, 10.93], [0.29, 0.41, 12.78], [8.81, 3.85, 0.89], [4.39, 1.74, 10.82], [7.33, 3.98, 12.65], [8.79, 0.37, 6.22], [3.25, 5.04, 13.13], [7.02, 6.22, 11.72], [7.61, 3.63, 2.99], [6.69, 8.53, 5.14], [7.04, 7.4, 7.92], [0.75, 2.54, 11.37], [2.68, 3.31, 3.86], [6.15, 8.91, 2.72], [12.78, 3.98, 10.25], [11.04, 7.57, 5.13], [3.44, 4.88, 1.95]], "In": [[11.28, 0.65, 9.52], [13.26, 9.78, 8.09], [1.8, 12.74, 4.34], [9.36, 4.53, 9.45], [2.8, 7.13, 4.89], [3.73, 4.42, 7.75], [2.08, 0.5, 8.35], [3.81, 9.37, 1.66], [12.21, 10.79, 11.85], [7.74, 12.89, 2.69], [5.36, 11.42, 7.95], [9.4, 9.89, 6.47], [3.54, 8.77, 9.88], [13.47, 2.22, 1.17], [10.74, 2.09, 0.47], [4.63, 2.38, 5.54]], "Se": [[3.12, 11.86, 9.51], [9.85, 1.1, 11.68], [6.21, 1.54, 2.95], [0.76, 4.1, 13.22], [5.39, 6.32, 5.06], [12.96, 8.15, 3.67], [13.34, 0.12, 7.13], [1.74, 10.53, 0.38], [2.76, 8.97, 6.65], [9.23, 7.23, 3.47], [2.36, 7.07, 2.32], [1.72, 4.82, 5.53], [6.81, 6.93, 1.4], [7.09, 0.14, 13.34], [11.14, 5.06, 11.6], [10.15, 0.27, 2.55], [11.44, 3.05, 8.4], [13.34, 7.24, 7.34], [4.69, 9.17, 12.75], [11.48, 11.51, 4.9], [7.12, 12.86, 9.51], [7.58, 12.24, 5.27], [3.35, 0.16, 1.4], [10.8, 10.3, 9.33], [9.62, 6.89, 8.27], [0.56, 9.48, 10.54], [3.97, 11.31, 3.76], [6.71, 9.38, 9.29], [12.11, 4.77, 2.59], [6.26, 5.55, 9.53], [9.96, 12.87, 7.88], [9.86, 11.32, 13.12], [3.64, 0.02, 6.27], [8.15, 4.05, 6.81], [2.6, 5.98, 9.78], [12.53, 12.47, 0.43], [12.58, 8.21, 13.24], [13.25, 13.03, 10.64]]}}, "density": {"method": "The volume that VASP's r²SCAN+rVV10 gave after the learned potential's quench.", "known_error": "It was about 4% under the measured density in 32 chalcogenide glasses and films.", "g_per_cm3": 5.28}, "thermal_conductivity": {"method": "Calculated by the harmonic theory of Allen and Feldman, in r²SCAN+rVV10 without spin, by our plane-wave PAW DFT code. That relaxed the cell's atoms again at its volume, to 0.003 eV/Å, and found its force constants by perturbation theory, at 300 eV and Γ. They were interpolated to 4×4×4 wavevectors. The long-ranged forces of the Born charges are left out in this cell, where the filled and empty levels at that k-point, which may be a defect's, lie within 0.5 eV, and the levels there are smeared by 0.05 eV. A mode's diffusivity sums its couplings to the others by the heat flux, and we gave that sum's delta function a Gaussian's standard deviation of 0.44 meV, which is four spacings of the lower half of the modes. The modes have Bose–Einstein statistics, and the structure is frozen at every temperature. Anharmonicity, the long free paths of sound waves, any electrons' heat and a film's interfaces are left out.", "known_error": "It usually reads low, and it failed its check on changes. For about 35 chalcogenide glasses and films at room temperature, it gave a median of about 0.75 of the measured value, and 0.6 to 1.15 for eight in ten. Most bulk selenides read about 0.7, as did Ge₂Sb₂Te₅, the best-measured film, while one laboratory's films and two Te-rich glasses mostly read high. It followed the changes among bulk Ge–Ga–Se glasses, but among like tellurides it did worse than assuming none. Other temperatures are unchecked, and many such glasses soften or crystallise below 600 K.", "at_300_k_w_per_m_k": 0.229, "along_x_y_and_z_at_300_k_w_per_m_k": [0.232, 0.234, 0.222], "by_temperature_w_per_m_k": {"100 K": 0.2, "150 K": 0.217, "200 K": 0.224, "250 K": 0.227, "300 K": 0.229, "400 K": 0.231, "500 K": 0.232, "600 K": 0.233}}, "run_times": ["r²SCAN+rVV10 relaxation, perturbation theory and Allen–Feldman sums in our DFT code (100 atoms): 791 s on 16 vCPUs (AMD EPYC)."]}